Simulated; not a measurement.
{"formula": "AsSeS", "space_group": "C2/m", "property": "band gap", "method": {"name": "HSE06, without phonons or spin–orbit coupling, but for the values that name the coupling", "program": "dft"}, "notes": ["HSE06's band edges were sought on its k-mesh, at points where the ground state's bands lie at or near their edges, and where its own levels pointed to a narrower gap. So a place that symmetry doesn't fix is usually taken from those bands, and is only rough.", "Coordinates of k are in the reciprocal axes of the conventional cell."], "structure": {"cell": {"a": 10.626, "b": 3.781, "c": 8.668, "beta": 128.7}, "sites": [["As", "4i", 0.2349, 0, 0.1699], ["Se", "4i", 0.4345, 0, 0.1259], ["S", "4i", 0.1203, 0, 0.5642]], "relaxed_in": "r²SCAN+rVV10", "starting_structure": "a calculated one from the Alexandria database"}, "values": {"band_gap_eV": 0.72, "gap_type": "indirect", "valence_top_at": "near k = (0.94, 0.38, −0.47)", "conduction_bottom_at": "zone-boundary point k = (1, 0, −0.5)", "least_direct_gap_eV": 1.04, "least_direct_gap_at": "near k = (1, 0.08, −0.5)", "band_gap_with_spin_orbit_eV": 0.71}, "ground_state": {"method": "r²SCAN+rVV10", "program": "dft", "energy_above_hull_meV_per_atom": 110, "band_gap_eV": 0.34, "magnetic_order": "none"}, "notes_on_the_results": {"notes": ["The gap with spin–orbit coupling is HSE06's, less the 0.01 eV that the coupling takes from the gap in r²SCAN on this structure."], "on_the_method": {"known_error": "In our tests on 27 semiconductors to which it gave under 1 eV, HSE06 missed the measured gap by 0.2 eV on average."}}, "run_times": {"this_property": ["HSE06 single point with band energies (6 atoms, 135 k-points, bands at 12 k-points): 15 s on 16 vCPUs (AMD EPYC).", "r²SCAN single point, 2 runs (6 atoms): 6 s (72 k-points) and 7 s (300 k-points) on 4 vCPUs.", "r²SCAN single point with band energies, 3 runs (6 atoms, 180 k-points): from 7 s (bands at 75 k-points) to 36 s (bands at 272 k-points) on 4 vCPUs, summing to 52 s.", "r²SCAN+SOC single point with band energies (6 atoms, 120 k-points, with a search for the band edges over many further k-points): 7 s on 16 vCPUs (AMD EPYC).", "Together these used 10 vCPU-minutes.", "Of these, the runs added for a study of the band edges with spin–orbit coupling (methods run: r²SCAN, r²SCAN+SOC) used 6.2 vCPU-minutes.", "A calculation may also rest on runs that weren't added for it."]}}